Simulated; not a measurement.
{"formula": "LaAgGa", "space_group": "C2/m", "property": "plasma frequency and Fermi velocity", "method": {"name": "r²SCAN", "program": "The DFT code and BoltzTraP2 26.3.1", "known_error": "In our tests on 28 metals, its plasma frequencies missed the measured ones by 13% in the median and were mostly too high, most of all in the magnets Fe and FeSn, at 1.7 and 2.6 times the measured."}, "notes": ["BoltzTraP2 interpolated the bands from 1020 irreducible k-points. The sums over the Fermi surface are at 300 K, without spin–orbit coupling. The plasma frequency is Drude's, unscreened. All electrons are taken to have one mean free path λ, which isn't calculated. Correlations that make electrons heavier are left out."], "caution": "The crystal's structure or ground state is in some doubt; see the notes after the results.", "values": {"plasma_frequency_eV": 3.36, "rms_fermi_velocity_1e5_m_per_s": 4.35, "resistivity_times_mean_free_path_1e-16_ohm_m2": 20.7, "lowest_plasma_frequency_eV": 2.68, "highest_plasma_frequency_eV": 3.77, "resistivity_times_mean_free_path_along_best_axis_1e-16_ohm_m2": 16.3, "resistivity_times_mean_free_path_along_worst_axis_1e-16_ohm_m2": 30.2}, "structure": {"cell": {"a": 10.749, "b": 4.712, "c": 7.751, "beta": 133}, "sites": [["La", "4i", 0.0274, 0, 0.2874], ["Ag", "4i", 0.3239, 0, 0.2799], ["Ga", "4i", 0.3436, 0, 0.886]], "relaxed_in": "r²SCAN", "starting_structure": "a calculated one from the Alexandria database"}, "ground_state": {"method": "r²SCAN", "program": "dft", "energy_above_hull_meV_per_atom": 31, "magnetic_order": "none"}, "notes_on_the_results": {"notes": ["The plasma frequency is 3.77 eV at 14° from a, 3.53 along b and 2.68 at 14° from the normal to the ab plane, with a root mean square of 3.36. On their own k-mesh, these sums have 0.55 states per eV and atom at the Fermi level.", "The resistivity times λ is 16.3 × 10⁻¹⁶ Ω m² at 5° from a, 19.7 along b and 30.2 at 5° from the normal to the ab plane, with a harmonic mean of 20.7.", "The remaining notes are on the crystal's structure and ground state.", "The crystal lies 31 meV per atom above another structure of this formula, one built by analogy with a form of CeAgGa, in space group Imm2."]}, "run_times": {"this_property": ["r²SCAN single point with band energies (6 atoms, 320 k-points, bands at 143 k-points): 33 s on 4 vCPUs (Intel Xeon).", "r²SCAN single point with band energies, 4 runs (6 atoms, 320 k-points): from 7 s (bands at 390 k-points) to 17 s (bands at 320 k-points) on 16 vCPUs, summing to 42 s.", "BoltzTraP2, band interpolation and Boltzmann transport, 3 runs (6 atoms, 5 bands): from 5 s (143 irreducible k-points) to 9 s (1,020 irreducible k-points) on 4 vCPUs (AMD EPYC), summing to 19 s.", "Together these used 15 vCPU-minutes."]}}